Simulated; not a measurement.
{"formula": "CeIrSi", "space_group": "P2_13", "property": "optical response and colour of a metal", "method": {"name": "r²SCAN", "program": "dft", "known_error": "In our tests on 21 metals, its reflectance near 633 nm missed the measured one by 4 percentage points in the median, but by 19 to 28 in copper, TiN and AuAl₂, and in an earlier test by 38 in VN."}, "notes": ["The spectrum is that of independent particles, without local fields or spin–orbit coupling. The free electrons' damping isn't calculated, but taken as 0.1 eV. The transitions between bands are smeared by 0.1 eV, and their lifetimes, which would smooth peaks and dips, are left out.", "A reflectance is a flat surface's at normal incidence, and the colour is that of its mirror reflection in daylight. They and ε are means over polarisations. The film is free-standing and has that mean ε, and the sunlight is AM1.5G. The sphere is far smaller than the wavelength, and a value for a range is a mean over photon energy.", "The lowest plasmon is taken as the first energy at which ε₁ rises through zero with an ε₂ under 2, or under 5 if that zero is sharp. The strongest peak of energy loss can lie far higher. Over 8 eV ε₁ often grazes zero, so the plasmon can be many eV wide, and another zero could have counted. Its energy hasn't been tested against measurement.", "The remaining notes are on the crystal's structure and ground state.", "r²SCAN leaves the 4f electron of trivalent Ce at the Fermi level, which can make an insulator a metal. A partly filled 4f shell has several states in r²SCAN, and a calculation can end in one that is up to 0.1 eV per atom above the lowest.", "r²SCAN can give a metal moments that are too large, or that the real one lacks, and can choose the wrong order."], "caution": "Some of these results are doubtful; see the notes after them.", "structure": {"cell": {"a": 6.344}, "sites": [["Ce", "4a", 0.1179, 0.1179, 0.1179], ["Ir", "4a", 0.8182, 0.8182, 0.8182], ["Si", "4a", 0.4103, 0.4103, 0.4103]], "relaxed_in": "r²SCAN", "starting_structure": "a measured one from the Crystallography Open Database"}, "values": {"unscreened_plasma_energy_of_free_electrons_eV": 1.8, "least_unscreened_plasma_energy_over_polarisations_eV": 1.66, "polarisation_of_plasmon_and_onset": "in the direction in which the crystal conducts best", "lowest_plasmon_eV": 14.75, "interband_onset_eV": null, "reflectance_percent": {"450 nm": 46, "550 nm": 51, "633 nm": 53, "650 nm": 53}, "permittivity_at_633_nm": {"ε1": 3.8, "ε2": 22}, "interband_ε2": {"0.5 eV": 29, "0.75 eV": 31, "1 eV": 32, "1.25 eV": 29, "1.5 eV": 27, "2 eV": 22, "3 eV": 14, "5 eV": 7.7}, "colour_CIELAB": {"L*": 77, "a*": -1, "b*": 5, "C*": 5}, "sunlight_absorbed_by_an_opaque_piece_percent": 47, "daylight_through_a_10_nm_film_percent": 23, "absorption_of_a_small_sphere_in_water_um2_per_um3": {"400 to 700 nm": 14, "700 to 1350 nm": 4.3}, "mean_interband_ε2_from_800_to_2500_nm": 30}, "ground_state": {"method": "r²SCAN", "program": "dft", "energy_above_hull_meV_per_atom": 0, "magnetic_order": "antiferromagnetic", "kind_of_order_is_decided_in_this_method": false}, "notes_on_the_results": {"notes": ["The free electrons' plasma energy is 1.80 eV (1.9 at 3° from b, 1.9 along a and 1.7 at 3° from c). The plasmon is given for light polarised in the direction in which the crystal conducts best. That polarisation's ε₁ first rises through zero at 0.32 eV, but with an ε₂ of 59 that is too damped to count as a plasmon. The lowest zero that is sharp, or has little loss, is the plasmon at 14.75 eV.", "For light polarised in the direction in which the crystal conducts best, the ε₂ of the transitions between bands is already over 1 at 0.3 eV, the lowest energy that is looked at, so no onset is given. A clear window, in which it stays under 1 just above the plasmon, is looked for only where the plasmon lies under 5 eV.", "The absorption of a small sphere of it in water has no strong, clear peak between 0.5 and 5 eV, but rises to 61 μm² per μm³ by 5 eV. The sphere's plasmon needs ε₁ near −3.5 and a small ε₂.", "These are the figures of the magnetic order that is given, and can change much with that order. The plasma energy and colour can be far off if the moments are false. Correlation, which makes the electrons of a narrow f band heavier, is left out, so the real plasma energies are probably lower. Its magnetic order, with its orbitals, has less symmetry than the structure, and so adds to any difference between polarisations. Domains, or warmth, would average that part out. r²SCAN misplaces the f levels of Ce, so the transitions from or to them are unreliable.", "The remaining notes are on the crystal's structure and ground state.", "The magnetic order is undecided, since the lowest states are too close to rank with confidence."]}, "run_times": {"this_property": ["r²SCAN single point with independent-particle optics, with its SCF unconverged (24 atoms, 216 k-points, 281 empty bands, spin-polarised): 25 min on 16 vCPUs (AMD EPYC).", "r²SCAN single point with independent-particle optics (24 atoms, 216 k-points, 281 empty bands, spin-polarised): 3.9 h on 16 vCPUs (AMD EPYC).", "Together these used 69 vCPU-hours."]}}